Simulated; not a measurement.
{"material": "amorphous B₅₃Mg₃₁Si₁₆ oxynitride with 17% N", "family": "silicate glasses and oxynitrides", "design": {"base": "B", "second": "Mg", "second_percent": 31, "third": "Si", "third_percent": 16, "fourth": null, "fourth_percent": 0, "nitrogen": 17}, "nominal_atomic_percent": {"B": 22.91, "Mg": 13.4, "N": 9.65, "O": 47.12, "Si": 6.92}, "method": "One cell of this glass, which learned potentials quenched from the melt and DFT then relaxed. One cell's values scatter about the glass's. Springs kept the hot anions from pairing. So fast a quench leaves more disorder than a real glass has, and the composition may really crystallise or unmix. VASP then calculated the cells in r²SCAN+rVV10 at one k-point, without spin. A cell counts as relaxed if no force is over 0.15 eV/Å. A learned potential proposes how the ions follow a strain or a field, and directions in which it slides are pinned. That can leave one cell's modulus a fifth too high. The moduli are Voigt's averages, an upper bound. Neighbours are counted within 1.32 times the cation's usual distance to its three nearest anions, and their means are over the cations. The mean bond length averages each kind of bond's median. The formation energy is from the elements' crystals and molecules, whose runs had their own cutoff and k-meshes, with no correction. The electrons' responses are plain r²SCAN's. The spectrum is of independent electrons on a finer mesh, with the empty bands raised by HSE06's shift. Tauc's line is fitted where α is 30,000 to 200,000 per cm, and no gap is given where it ends well below the cells' lowest transitions. The index is at 633 nm, from ε∞ in a finite field, with that spectrum's dispersion.", "check_against_measurements": {"summary": "Against measurements on dense films and bulk glasses of oxides and oxynitrides, this method's mean error, and its root-mean-square error in a change, were: density 1% low and 5% (45 cases); Young's modulus 18% low and 21% (29 cases); index 1% high and 3% (34 cases); dielectric constant κ 3% low and 37% (76 cases); Tauc gap 13% low and 23% (31 cases, and 1 with no value). Over amorphous materials of all sorts, they were 1% high and 2% for 50 bond lengths, and 1% high and 13% for 53 coordination numbers. No formation energy or thermal conductivity was compared.", "properties": {"density": {"bar": "met", "least_change_taken_as_resolved": "12%"}, "Young's modulus": {"bar": "missed, with an error in a change of 21% (23% among films), against a bar of 11% and 64% for predicting no change", "least_change_taken_as_resolved": "26%"}, "refractive index": {"bar": "missed, with an error in a change of 4.1% among films, against a bar of 3.5% and 19% for predicting no change", "least_change_taken_as_resolved": "7%"}, "dielectric constant κ": {"bar": "missed, with an error in a change of 37% (45% among films), against a bar of 15% and 90% for predicting no change", "least_change_taken_as_resolved": "57%"}, "Tauc gap": {"bar": "missed, with an error in a change of 23%, against a bar of 9% and 39% for predicting no change", "least_change_taken_as_resolved": "26%"}, "mean bond length": {"bar": "missed, with an error in a change of 2.7% among films, against a bar of 2% and 22% for predicting no change", "least_change_taken_as_resolved": "4%"}, "mean coordination number": {"bar": "missed, with an error in a change of 13% (15% among films), against a bar of 10% and 69% for predicting no change", "least_change_taken_as_resolved": "17%"}}}, "atoms_in_the_cell": {"B": 24, "Mg": 14, "N": 10, "O": 49, "Si": 7}, "density_g_per_cm3": 2.434, "youngs_modulus_gpa": 71.336, "mean_coordination": 3.844, "mean_bond_length_angstrom": 1.715, "formation_energy_ev_per_atom": -2.428, "static_dielectric_constant": 5.988, "refractive_index": 1.616, "tauc_gap_ev": 5.646, "bulk_modulus_gpa": 60.19, "shear_modulus_gpa": 27.385, "electronic_dielectric_constant": 2.569, "hse06_gap_between_levels_at_gamma_ev": 4.392, "failures": [], "structure_from_the_learned_potential": {"cubic_cell_side_angstrom": 10.577, "positions_angstrom": {"B": [[3.917, 4.592, 3.129], [3.675, 1.329, 6.208], [10.372, 5.851, 7.284], [5.5, 0.767, 2.061], [8.753, 2.015, 4.606], [5.934, 6.246, 0.825], [9.594, 3.547, 9.485], [8.339, 3.737, 2.844], [4.096, 10.234, 8.978], [7.683, 4.371, 0.387], [0.736, 9.89, 3.653], [1.558, 4.672, 3.607], [0.283, 1.695, 10.103], [9.595, 10.447, 5.33], [9.374, 9.7, 2.084], [5.507, 1.906, 8.769], [9.604, 8.277, 4.037], [0.61, 0.597, 1.62], [1.854, 7.096, 7.033], [9.42, 9.668, 7.711], [2.491, 3.227, 7.337], [3.792, 3.436, 9.435], [0.26, 2.498, 7.894], [3.276, 5.795, 5.253]], "Mg": [[5.536, 7.674, 9.252], [5.168, 3.522, 5.366], [6.673, 4.516, 8.54], [3.207, 9.364, 2.683], [9.22, 7.526, 9.218], [2.838, 9.02, 5.724], [1.369, 10.067, 8.159], [9.688, 6.014, 2.314], [3.211, 1.056, 0.213], [8.53, 5.751, 5.258], [6.566, 10.345, 7.737], [8.202, 1.635, 1.324], [5.174, 3.505, 1.314], [1.555, 7.136, 3.67]], "N": [[6.415, 4.926, 0.432], [1.09, 6.116, 7.91], [10.221, 9.026, 2.94], [7.012, 7.11, 5.687], [2.41, 6.755, 5.753], [2.722, 3.929, 8.576], [1.14, 2.933, 6.858], [2.917, 5.009, 4.086], [4.763, 6.855, 0.294], [9.023, 9.032, 5.077]], "O": [[4.838, 1.268, 5.395], [0.965, 3.57, 4.188], [9.223, 7.016, 0.687], [2.214, 5.914, 10.45], [4.264, 0.288, 1.713], [4.932, 3.723, 3.373], [0.186, 4.362, 9.802], [10.335, 5.139, 6.036], [6.681, 1.581, 8.295], [1.739, 9.019, 4.139], [6.723, 4.492, 6.363], [6.443, 9.825, 5.778], [2.734, 7.525, 2.038], [8.339, 2.428, 3.316], [9.806, 0.413, 1.617], [0.796, 1.583, 8.831], [5.78, 6.222, 8.011], [2.878, 10.061, 9.524], [9.199, 6.306, 7.699], [5.1, 3.251, 8.864], [10.084, 9.297, 8.819], [8.302, 4.184, 9.727], [0.169, 0.225, 4.571], [8.345, 3.701, 1.439], [4.274, 9.401, 4.381], [3.562, 2.701, 6.59], [6.109, 0.373, 3.263], [8.456, 4.862, 3.484], [4.599, 5.543, 5.669], [8.479, 0.79, 5.011], [0.926, 5.432, 2.724], [3.76, 5.015, 1.833], [9.998, 10.51, 6.815], [1.445, 0.091, 2.508], [9.746, 6.943, 4.06], [9.368, 2.918, 5.405], [7.373, 8.105, 9.896], [6.764, 7.027, 1.694], [3.618, 3.018, 0.116], [1.138, 1.228, 0.509], [1.887, 8.408, 7.356], [4.496, 1.029, 9.149], [8.16, 9.345, 1.56], [8.103, 9.138, 7.478], [5.002, 9.388, 8.443], [9.639, 3.074, 8.121], [6.195, 1.684, 1.292], [2.939, 0.318, 6.617], [9.675, 2.277, 10.371]], "Si": [[3.321, 6.431, 0.991], [6.018, 6.0, 6.433], [0.211, 3.624, 5.605], [7.843, 7.88, 0.845], [1.529, 5.114, 9.225], [5.428, 10.449, 4.643], [7.631, 8.616, 5.899]]}}, "structure_relaxed_by_dft": {"cubic_cell_side_angstrom": 10.548, "positions_angstrom": {"B": [[3.914, 4.573, 3.129], [3.686, 1.332, 6.193], [10.348, 5.818, 7.239], [5.493, 0.762, 2.038], [8.701, 1.999, 4.601], [5.916, 6.24, 0.832], [9.562, 3.549, 9.452], [8.286, 3.73, 2.848], [4.075, 10.214, 8.939], [7.659, 4.379, 0.387], [0.733, 9.878, 3.666], [1.545, 4.64, 3.572], [0.28, 1.685, 10.074], [9.569, 10.422, 5.346], [9.35, 9.691, 2.084], [5.496, 1.917, 8.746], [9.59, 8.255, 4.037], [0.616, 0.619, 1.635], [1.852, 7.082, 7.01], [9.389, 9.64, 7.719], [2.486, 3.218, 7.308], [3.775, 3.439, 9.409], [0.254, 2.473, 7.853], [3.266, 5.756, 5.237]], "Mg": [[5.511, 7.657, 9.216], [5.195, 3.486, 5.344], [6.667, 4.506, 8.496], [3.195, 9.343, 2.686], [9.199, 7.476, 9.19], [2.845, 9.009, 5.718], [1.348, 10.043, 8.146], [9.647, 5.988, 2.311], [3.199, 1.061, 0.216], [8.52, 5.725, 5.267], [6.558, 10.32, 7.717], [8.19, 1.649, 1.295], [5.162, 3.497, 1.309], [1.538, 7.114, 3.668]], "N": [[6.392, 4.932, 0.422], [1.074, 6.109, 7.891], [10.189, 9.023, 2.945], [6.986, 7.08, 5.634], [2.416, 6.733, 5.74], [2.697, 3.917, 8.553], [1.143, 2.906, 6.824], [2.898, 4.963, 4.08], [4.75, 6.867, 0.312], [9.028, 8.995, 5.1]], "O": [[4.86, 1.265, 5.384], [0.946, 3.524, 4.126], [9.208, 7.003, 0.687], [2.208, 5.908, 10.431], [4.25, 0.287, 1.704], [4.936, 3.701, 3.366], [0.167, 4.372, 9.788], [10.339, 5.109, 5.99], [6.676, 1.581, 8.277], [1.728, 8.994, 4.148], [6.722, 4.468, 6.347], [6.436, 9.785, 5.763], [2.714, 7.507, 2.055], [8.273, 2.418, 3.314], [9.781, 0.439, 1.632], [0.786, 1.548, 8.798], [5.762, 6.207, 7.978], [2.86, 10.039, 9.498], [9.159, 6.266, 7.639], [5.094, 3.265, 8.843], [10.054, 9.26, 8.826], [8.27, 4.178, 9.693], [0.169, 0.246, 4.589], [8.318, 3.705, 1.439], [4.269, 9.379, 4.367], [3.572, 2.705, 6.563], [6.11, 0.374, 3.242], [8.404, 4.855, 3.492], [4.591, 5.493, 5.646], [8.432, 0.774, 5.012], [0.913, 5.414, 2.697], [3.77, 5.01, 1.833], [9.96, 10.503, 6.832], [1.454, 0.114, 2.524], [9.738, 6.92, 4.052], [9.336, 2.899, 5.386], [7.348, 8.077, 9.865], [6.758, 7.013, 1.705], [3.607, 3.008, 0.12], [1.144, 1.247, 0.518], [1.871, 8.399, 7.328], [4.47, 1.044, 9.108], [8.141, 9.333, 1.551], [8.076, 9.098, 7.471], [4.984, 9.367, 8.403], [9.616, 3.07, 8.093], [6.188, 1.682, 1.265], [2.947, 0.321, 6.6], [9.641, 2.267, 10.343]], "Si": [[3.312, 6.424, 0.998], [5.998, 5.977, 6.398], [0.222, 3.582, 5.561], [7.824, 7.868, 0.844], [1.517, 5.111, 9.208], [5.436, 10.418, 4.622], [7.62, 8.572, 5.889]]}}, "run_times": ["melt and quench on the learned potential PET-MAD-S 1.6 (with VASP's single points, to correct its pressure), 6 runs (100 to 104 atoms): 6,019 to 6,120 s each on 4 vCPUs (AMD EPYC).", "r²SCAN+rVV10 relaxation in VASP, 6 runs (100 to 104 atoms): 202 to 439 s each on 16 vCPUs (AMD EPYC, Intel Xeon).", "r²SCAN response to a field in VASP, 4 runs (100 to 104 atoms): 467 to 1,201 s each on 16 vCPUs (AMD EPYC, Intel Xeon).", "r²SCAN+rVV10 force constants in VASP, 4 runs (100 to 104 atoms): 409 to 712 s each on 16 vCPUs (AMD EPYC, Intel Xeon).", "r²SCAN+rVV10 elastic constants in VASP, 5 runs (100 to 104 atoms): 511 to 758 s each on 16 vCPUs (AMD EPYC, Intel Xeon).", "HSE06 levels in VASP, 4 runs (100 to 104 atoms): 110 to 130 s each on 16 vCPUs (AMD EPYC).", "r²SCAN optical spectrum in VASP, 4 runs (100 to 104 atoms): 399 to 550 s each on 16 vCPUs (AMD EPYC, Intel Xeon).", "r²SCAN+rVV10 elastic constants in VASP, with no result: 673 s on 16 vCPUs (Intel Xeon)."]}